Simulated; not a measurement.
{"formula": "CsRb2TlBr4", "space_group": "P2/m", "property": "spin–orbit splittings at the band edges", "method": {"name": "r²SCAN with spin–orbit coupling", "program": "dft", "known_error": "In our tests on 11 semiconductors with no atom heavier than tellurium, r²SCAN's split-off energies were typically 5% under the measured ones (in Carrier and Wei, arXiv:cond-mat/0403409), while its gaps are usually too narrow, and its spin splittings have had only one test against measurement (Sakano et al., arXiv:1205.3005)."}, "notes": ["The bands, and so the gap, were made self-consistent with spin–orbit coupling, with no atom moved.", "The crystal has an inversion, which with time reversal keeps every level twofold, so no band's spins are split.", "Coordinates of k are in the reciprocal axes of the conventional cell.", "The remaining notes are on the crystal's structure and ground state.", "Without spin–orbit coupling, the gap in r²SCAN+rVV10 of a halide of Tl or Pb is typically about 10% too narrow.", "With spin–orbit coupling a gap in r²SCAN+rVV10 is usually too narrow, so it needn't be nearer the real one than the gap without."], "values": {"r²SCAN_gap_without_the_coupling_eV": 4.21, "r²SCAN_gap_with_the_coupling_eV": 3.91, "valence_top_at": "zone-boundary point k = (0, 0, 0.5)", "conduction_bottom_at": "zone-boundary point k = (0.5, 0, 0)", "valence_spin_splitting_meV": 0, "valence_spin_splitting_coefficient_α_eV_Å": 0, "conduction_spin_splitting_meV": 0, "conduction_spin_splitting_coefficient_α_eV_Å": 0}, "structure": {"cell": {"a": 8.413, "b": 4.859, "c": 8.446, "beta": 109.34}, "sites": [["Cs", "1a", 0, 0, 0], ["Rb", "1f", 0, 0.5, 0.5], ["Rb", "1g", 0.5, 0, 0.5], ["Tl", "1e", 0.5, 0.5, 0], ["Br", "2m", 0.2608, 0, 0.7501], ["Br", "2n", 0.2647, 0.5, 0.2578]], "relaxed_in": "r²SCAN+rVV10", "starting_structure": "a calculated one from the Alexandria database"}, "ground_state": {"method": "r²SCAN+rVV10", "program": "dft", "energy_above_hull_meV_per_atom": 31, "magnetic_order": "none"}, "notes_on_the_results": {"notes": ["Without the coupling, neither edge is a threefold level that lies clear of the other bands, so no split-off energy is given."]}, "run_times": {"this_property": ["r²SCAN single point, 2 runs (8 atoms): 10 s (120 k-points) and 12 s (32 k-points) on 4 vCPUs (Intel Xeon).", "r²SCAN single point with band energies, 3 runs (8 atoms, 32 k-points): from 19 s (bands at 25 k-points) to 25 s (bands at 43 k-points) on 4 vCPUs (Intel Xeon), summing to 69 s.", "r²SCAN+SOC single point with band energies (8 atoms, 32 k-points, with a search for the band edges over many further k-points): 35 s on 16 vCPUs (Intel Xeon).", "Together these used 15 vCPU-minutes."]}}